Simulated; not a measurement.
{"film": "amorphous In–Ga oxide (In:Ga = 1:5)", "defect": "none", "method": "Plane-wave PAW DFT in VASP 6.6.1, with the potentials In_d, Ga_d_GW, Zn, O and H, at 450 eV, in a periodic amorphous cell of about 72 metal atoms, made self-consistent at the one k-point (¼, ¼, ¼). Each run begins with a rough one in PBEsol, which in a charged cell gives a BRMIX warning, as it starts from neutral atoms. Every run is a single point at a structure that r²SCAN relaxed in our DFT code, in a cell that a learned potential had quenched. The O K edge is the absorption of X-rays by one O's 1s electron, in the dipole approximation, as the mean of three polarisations. The cell is made self-consistent, without spin, with a whole 1s electron or half of one taken from that O and from the cell, in the meta-GGA r²SCAN or LAK. With that density held, the empty levels are found at four special k-points. A line's energy is its level, plus the cost in total energy of the whole hole in the same functional, plus one constant for each method, which puts crystalline ZnO's highest peak at 537.6 eV, the median of seven published spectra, which span 1.1 eV. Lines are Gaussians, 1 eV wide at half height, and there are no vibrations or excitations of a second electron. Everything is for 528 to 548 eV. The edge is where the cross-section first reaches 0.25 Mb, the mean energy is weighted by it, and a peak is a maximum that stands out by 3% of the highest. An initial-state shift is the depth of r²SCAN's 1s level with no hole, less the mean in the perfect cell. The O were drawn at random. In, Ga and Zn count as bonded to O within 2.65, 2.35 and 2.5 Å, and to H within 2.45, 2.2 and 2.25, and H to O within 1.3.", "film's_making": "The film is modelled by 8 cubic, periodic and stoichiometric cells of 180 atoms, with no surface and no hydrogen of their own. A learned potential cooled each from a melt, at 10 K/ps from 1,900 to 700 K, at no pressure. r²SCAN relaxed the cells to zero pressure, though a cube keeps a shear stress of about 1 GPa, and aged them: it put a vacancy (neutral, and +2) or a proton at each O, or a hydride beside each metal atom, relaxed, undid that and relaxed again, and kept any form that was over 0.04 eV lower with no O–O or metal–metal bond. A wider search can still find lower ones. A sputtered or ALD film isn't made so, and its structure may differ.", "known_errors": "At three sites in r²SCAN with a whole hole, a 3×3×3 mesh in place of the four k-points changed the cross-section by 1% on average, and moved the edge and peaks by at most 0.1 eV, though a faint peak can come or go. No larger cell was tried, and no second code has repeated a spectrum.", "lab_check": "Six measured peaks of crystalline β-Ga₂O₃, In₂O₃ and Mg(OH)₂ were compared with our nearest ones. On the scale that we had fixed beforehand, from the highest peaks of ZnO and MgO, r²SCAN's with a whole hole were 1.0 eV off on average, or 30% of the peaks' spacing, which misses our bar of 15%. That matched different peaks of MgO, so after seeing the spectra we set the scale here on ZnO alone. On it the miss is 0.5 eV (15%) with a whole hole in either functional, which is no fresh test. Half a hole does as well on the oxides, but gives no separate first peak in the hydroxide. The heights weren't checked, and we found no measured spectrum of a film like these or of a defect.", "series": "O K edges: perfect cells of amorphous In–Ga oxide (In:Ga = 1:5)", "cell": {"name": "cell 2", "atoms": "In12 Ga60 O108", "side_Å": 12.98, "film's_density_g/cm³": 5.5}, "atoms": [{"O": "atom 120", "neighbours_(and_how_many_O_each_metal_has)": "Ga at 1.84 Å (4 O), Ga at 1.90 Å (5 O), Ga at 2.00 Å (5 O)", "initial-state_shift_in_r²SCAN_eV": -0.01, "cross-section_in_Mb_at_every_0.5_eV_from_528_eV": {"r²SCAN, whole hole": "0.00 0.00 0.00 0.00 0.00 0.00 0.00 0.02 0.06 0.14 0.28 0.51 0.93 1.29 1.33 1.04 0.72 0.62 0.66 0.80 0.89 0.81 0.77 0.73 0.70 0.70 0.66 0.59 0.48 0.40 0.38 0.37 0.35 0.34 0.34 0.30 0.28 0.29 0.31 0.35 0.42"}, "peaks_in_eV_(and_Mb)": {"r²SCAN, whole hole": "534.8 (1.36), 537.9 (0.89)", "r²SCAN, half a hole": "535.1 (1.28), 538.0 (0.98), 541.0 (0.96)", "LAK, whole hole": "534.8 (1.33), 537.9 (0.80)"}, "edge_eV": {"r²SCAN, whole hole": 532.9, "r²SCAN, half a hole": 533.06, "LAK, whole hole": 532.85}, "mean_energy_eV": {"r²SCAN, whole hole": 538.85, "r²SCAN, half a hole": 539.28, "LAK, whole hole": 538.83}}, {"O": "atom 167", "neighbours_(and_how_many_O_each_metal_has)": "Ga at 1.85 Å (4 O), Ga at 1.86 Å (4 O), In at 2.16 Å (5 O)", "initial-state_shift_in_r²SCAN_eV": 0.08, "cross-section_in_Mb_at_every_0.5_eV_from_528_eV": {"r²SCAN, whole hole": "0.00 0.00 0.00 0.00 0.00 0.00 0.00 0.01 0.06 0.20 0.46 0.80 1.11 1.18 1.03 0.80 0.69 0.79 0.88 0.90 0.92 0.85 0.69 0.50 0.47 0.56 0.59 0.57 0.52 0.41 0.36 0.37 0.33 0.29 0.27 0.28 0.33 0.36 0.35 0.32 0.32"}, "peaks_in_eV_(and_Mb)": {"r²SCAN, whole hole": "534.4 (1.19), 537.9 (0.92), 540.9 (0.59), 546.7 (0.36)", "r²SCAN, half a hole": "534.8 (1.08), 538.1 (1.10), 541.2 (0.79), 546.2 (0.42)", "LAK, whole hole": "534.3 (1.17), 537.9 (0.85), 540.9 (0.56), 546.6 (0.36)"}, "edge_eV": {"r²SCAN, whole hole": 532.61, "r²SCAN, half a hole": 532.6, "LAK, whole hole": 532.58}, "mean_energy_eV": {"r²SCAN, whole hole": 538.66, "r²SCAN, half a hole": 539.09, "LAK, whole hole": 538.62}}, {"O": "atom 119", "neighbours_(and_how_many_O_each_metal_has)": "Ga at 1.85 Å (5 O), In at 2.04 Å (6 O), In at 2.24 Å (6 O)", "initial-state_shift_in_r²SCAN_eV": -0.7, "cross-section_in_Mb_at_every_0.5_eV_from_528_eV": {"r²SCAN, whole hole": "0.00 0.00 0.00 0.00 0.00 0.01 0.04 0.14 0.37 0.67 0.85 0.91 0.99 0.94 0.76 0.60 0.55 0.53 0.54 0.67 0.85 0.82 0.75 0.79 0.70 0.54 0.45 0.41 0.40 0.40 0.38 0.34 0.30 0.32 0.34 0.31 0.30 0.32 0.35 0.37 0.37"}, "peaks_in_eV_(and_Mb)": {"r²SCAN, whole hole": "534.1 (0.99), 538.1 (0.87), 539.5 (0.79), 545.0 (0.34)", "r²SCAN, half a hole": "534.5 (1.06), 537.8 (0.89), 539.6 (1.00)", "LAK, whole hole": "534.1 (0.99), 538.1 (0.83), 539.5 (0.75), 544.9 (0.35)"}, "edge_eV": {"r²SCAN, whole hole": 531.78, "r²SCAN, half a hole": 531.72, "LAK, whole hole": 531.74}, "mean_energy_eV": {"r²SCAN, whole hole": 538.45, "r²SCAN, half a hole": 538.74, "LAK, whole hole": 538.44}}, {"O": "atom 164", "neighbours_(and_how_many_O_each_metal_has)": "Ga at 1.80 Å (4 O), Ga at 1.91 Å (6 O), Ga at 1.94 Å (6 O)", "initial-state_shift_in_r²SCAN_eV": -0.5, "cross-section_in_Mb_at_every_0.5_eV_from_528_eV": {"r²SCAN, whole hole": "0.00 0.00 0.00 0.00 0.00 0.00 0.01 0.03 0.08 0.18 0.31 0.47 0.76 1.04 0.97 0.78 0.70 0.68 0.68 0.67 0.70 0.81 1.02 1.12 1.14 1.12 0.89 0.63 0.52 0.46 0.41 0.38 0.36 0.34 0.30 0.29 0.29 0.30 0.28 0.26 0.26"}, "peaks_in_eV_(and_Mb)": {"r²SCAN, whole hole": "534.6 (1.05), 540.2 (1.15)", "r²SCAN, half a hole": "534.9 (0.88), 540.5 (1.54)", "LAK, whole hole": "534.6 (1.02), 540.2 (1.10)"}, "edge_eV": {"r²SCAN, whole hole": 532.76, "r²SCAN, half a hole": 533.09, "LAK, whole hole": 532.73}, "mean_energy_eV": {"r²SCAN, whole hole": 539.1, "r²SCAN, half a hole": 539.65, "LAK, whole hole": 539.09}}, {"O": "atom 97", "neighbours_(and_how_many_O_each_metal_has)": "Ga at 1.83 Å (4 O), Ga at 1.88 Å (4 O), Ga at 2.14 Å (5 O)", "initial-state_shift_in_r²SCAN_eV": 0.09, "cross-section_in_Mb_at_every_0.5_eV_from_528_eV": {"r²SCAN, whole hole": "0.00 0.00 0.00 0.00 0.00 0.00 0.01 0.05 0.14 0.27 0.48 0.75 0.95 1.05 1.06 1.01 0.92 0.80 0.72 0.72 0.73 0.79 0.83 0.79 0.73 0.66 0.65 0.61 0.53 0.43 0.37 0.32 0.27 0.25 0.23 0.24 0.27 0.29 0.30 0.32 0.32"}, "peaks_in_eV_(and_Mb)": {"r²SCAN, whole hole": "534.8 (1.06), 538.9 (0.83)", "r²SCAN, half a hole": "535.7 (1.16), 538.6 (0.99)", "LAK, whole hole": "535.0 (1.04), 538.9 (0.82)"}, "edge_eV": {"r²SCAN, whole hole": 532.42, "r²SCAN, half a hole": 532.53, "LAK, whole hole": 532.36}, "mean_energy_eV": {"r²SCAN, whole hole": 538.55, "r²SCAN, half a hole": 539.04, "LAK, whole hole": 538.51}}, {"O": "atom 113", "neighbours_(and_how_many_O_each_metal_has)": "Ga at 1.84 Å (4 O), Ga at 1.85 Å (5 O), Ga at 1.95 Å (5 O)", "initial-state_shift_in_r²SCAN_eV": 0.33, "cross-section_in_Mb_at_every_0.5_eV_from_528_eV": {"r²SCAN, whole hole": "0.00 0.00 0.00 0.00 0.00 0.00 0.00 0.01 0.03 0.10 0.26 0.49 0.79 1.23 1.32 0.99 0.76 0.76 0.84 0.87 0.84 0.83 0.83 0.79 0.69 0.53 0.43 0.43 0.47 0.43 0.37 0.35 0.33 0.32 0.33 0.37 0.40 0.40 0.39 0.38 0.39"}, "peaks_in_eV_(and_Mb)": {"r²SCAN, whole hole": "534.8 (1.36), 537.4 (0.87), 542.0 (0.47)", "r²SCAN, half a hole": "535.0 (1.20), 539.2 (1.07)", "LAK, whole hole": "534.8 (1.30), 537.4 (0.86), 542.1 (0.47)"}, "edge_eV": {"r²SCAN, whole hole": 532.98, "r²SCAN, half a hole": 533.2, "LAK, whole hole": 532.93}, "mean_energy_eV": {"r²SCAN, whole hole": 538.99, "r²SCAN, half a hole": 539.4, "LAK, whole hole": 538.97}}, {"O": "atom 75", "neighbours_(and_how_many_O_each_metal_has)": "Ga at 1.83 Å (5 O), Ga at 1.89 Å (4 O), Ga at 1.99 Å (6 O)", "initial-state_shift_in_r²SCAN_eV": -0.36, "cross-section_in_Mb_at_every_0.5_eV_from_528_eV": {"r²SCAN, whole hole": "0.00 0.00 0.00 0.00 0.00 0.00 0.01 0.03 0.08 0.18 0.37 0.68 1.09 1.32 1.15 0.84 0.68 0.58 0.56 0.66 0.71 0.70 0.76 0.78 0.75 0.67 0.63 0.56 0.46 0.41 0.40 0.41 0.44 0.45 0.42 0.41 0.40 0.41 0.42 0.41 0.40"}, "peaks_in_eV_(and_Mb)": {"r²SCAN, whole hole": "534.5 (1.32), 539.4 (0.78), 544.3 (0.45)", "r²SCAN, half a hole": "534.8 (1.22), 540.0 (0.90)", "LAK, whole hole": "534.5 (1.28), 539.4 (0.74), 544.0 (0.45)"}, "edge_eV": {"r²SCAN, whole hole": 532.72, "r²SCAN, half a hole": 532.87, "LAK, whole hole": 532.68}, "mean_energy_eV": {"r²SCAN, whole hole": 539.11, "r²SCAN, half a hole": 539.5, "LAK, whole hole": 539.08}}, {"O": "atom 160", "neighbours_(and_how_many_O_each_metal_has)": "Ga at 1.86 Å (4 O), Ga at 1.88 Å (5 O), Ga at 2.10 Å (5 O)", "initial-state_shift_in_r²SCAN_eV": -0.11, "cross-section_in_Mb_at_every_0.5_eV_from_528_eV": {"r²SCAN, whole hole": "0.00 0.00 0.00 0.00 0.00 0.00 0.01 0.03 0.11 0.26 0.52 0.84 1.18 1.37 1.17 0.91 0.72 0.59 0.56 0.60 0.70 0.74 0.71 0.61 0.49 0.43 0.43 0.44 0.45 0.45 0.41 0.44 0.48 0.47 0.46 0.46 0.48 0.49 0.45 0.42 0.40"}, "peaks_in_eV_(and_Mb)": {"r²SCAN, whole hole": "534.5 (1.37), 538.5 (0.74), 546.3 (0.49)", "r²SCAN, half a hole": "534.7 (1.23), 538.7 (0.95), 546.0 (0.58)", "LAK, whole hole": "534.4 (1.34), 538.5 (0.70), 546.3 (0.49)"}, "edge_eV": {"r²SCAN, whole hole": 532.46, "r²SCAN, half a hole": 532.58, "LAK, whole hole": 532.41}, "mean_energy_eV": {"r²SCAN, whole hole": 538.99, "r²SCAN, half a hole": 539.3, "LAK, whole hole": 538.98}}], "mean_spectrum_of_those_atoms": {"cross-section_in_Mb_at_every_0.5_eV_from_528_eV": {"r²SCAN, whole hole": "0.00 0.00 0.00 0.00 0.00 0.00 0.01 0.04 0.12 0.25 0.44 0.68 0.98 1.18 1.10 0.87 0.72 0.67 0.68 0.74 0.79 0.79 0.79 0.76 0.71 0.65 0.59 0.53 0.48 0.43 0.39 0.37 0.36 0.35 0.34 0.33 0.34 0.36 0.36 0.36 0.36", "r²SCAN, half a hole": "0.00 0.00 0.00 0.00 0.00 0.01 0.02 0.06 0.13 0.23 0.35 0.51 0.77 1.02 1.10 1.02 0.90 0.79 0.77 0.84 0.89 0.91 0.92 0.92 0.90 0.89 0.83 0.74 0.65 0.56 0.51 0.47 0.44 0.42 0.40 0.40 0.42 0.42 0.41 0.41 0.41", "LAK, whole hole": "0.00 0.00 0.00 0.00 0.00 0.00 0.01 0.05 0.13 0.27 0.46 0.69 0.97 1.15 1.06 0.84 0.69 0.65 0.65 0.70 0.75 0.75 0.75 0.73 0.68 0.62 0.57 0.52 0.47 0.42 0.38 0.37 0.35 0.34 0.33 0.32 0.34 0.35 0.35 0.35 0.35"}, "peaks_in_eV_(and_Mb)": {"r²SCAN, whole hole": "534.6 (1.18), 538.2 (0.80)", "r²SCAN, half a hole": "534.9 (1.10), 539.0 (0.92)", "LAK, whole hole": "534.6 (1.15), 539.0 (0.75)"}, "edge_eV": {"r²SCAN, whole hole": 532.5, "r²SCAN, half a hole": 532.59, "LAK, whole hole": 532.45}, "mean_energy_eV": {"r²SCAN, whole hole": 538.84, "r²SCAN, half a hole": 539.25, "LAK, whole hole": 538.82}}, "run_times": ["r²SCAN ground state, with core levels and field gradients, in VASP (180 atoms): 622 s on 16 vCPUs (Intel Xeon).", "r²SCAN single point with a core hole, and its absorption at that density, in VASP, 8 runs (180 atoms): 1,888 to 3,212 s each on 16 vCPUs (AMD EPYC, Intel Xeon).", "r²SCAN single point with half a core hole, and its absorption at that density, in VASP, 8 runs (180 atoms): 1,922 to 2,431 s each on 16 vCPUs (AMD EPYC, Intel Xeon).", "LAK single point with a core hole, and its absorption at that density, in VASP, 8 runs (180 atoms): 1,688 to 2,873 s each on 16 vCPUs (AMD EPYC, Intel Xeon).", "LAK ground state, with core levels and field gradients, in VASP (180 atoms): 851 s on 16 vCPUs (AMD EPYC)."]}